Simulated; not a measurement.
{"material": "amorphous Y₀.₈Si₀.₂O₁.₆ on 4H-SiC", "family": "amorphous insulators on GaN and silicon carbide", "design": {"channel": "4H-SiC", "host": "Y", "guest": "Si", "share": 0.2, "nitrogen": 0}, "what": "one cell of amorphous Y₀.₈Si₀.₂O₁.₆", "formula": "Y32O64Si8", "method": "Quenched from the melt with the learned potential PET-MAD, which also gave the vibrations, and relaxed with its cell in r²SCAN (our DFT code). The gap with vibrations is from one snapshot, so its difference from the gap at rest is noisy. A gap is at Γ. It passes over one filled level for every 20 anions, and up to as many empty ones that are spread over fewer than ten atoms. The optical permittivity is from r²SCAN in VASP.", "check_against_measurements": {"summary": "Barriers for holes were compared with 18 photoemission values from three groups, mostly of simple oxides on GaN. A change of insulator within one group's values was 0.63 eV off, against 1.03 eV for predicting no change, but among the metal oxides alone it was hardly better than predicting no change. Barriers for electrons failed the same check (1.6 eV off, no better than no change), and oxynitrides, the interface's own dipole and the other properties are unchecked.", "properties": {"barrier for holes": {"bar": "missed, with an error in a change of 0.63 eV, where 0.5 was allowed and predicting no change gives 1.03", "least_change_taken_as_resolved": "0.65 eV"}}, "failed": {"barrier for electrons": "an error in a change of 1.63 eV, against a bar of 0.50 and 1.60 for predicting no change"}}, "known_limit": "Against 12 measured cases on GaN and SiC, ten of this method's conduction edges were within about 0.8 eV, as often high as low. MgO's was about 3 eV too low, and that of an oxide of Al and Ti 1.5 eV too high. So a change in the barrier for electrons between insulators was no better than predicting none.", "caveats": ["By our own rule, a cell is partly crystallised if its cations' strongest Bragg peak is over half a perfect crystal's. Glassy ones have 0.15 to 0.4 of it, and some lie between.", "The hybrid's gaps of these glasses can miss those of real films by about 2 eV either way. Silica's is 9.9 eV against a measured 8.9 (Afanas'ev and Stesmans, 2000), and MgO's barriers on GaN are 2.3 eV for holes and 0.1 for electrons, against a measured 1.2 and 2.8 (Supardan and colleagues, 2019)."], "quench_ps": 13.8, "partly_crystallised": false, "density_g_cm3": 4.653, "optical_permittivity_zz": 3.489, "gap_ev": {"r2scan": 4.415, "hse06": 5.426, "dielectric_dependent_pbe0": 6.501, "dielectric_dependent_pbe0_with_vibrations": 6.328}, "cations": {"Si": {"anions_around": 4.0, "median_bond_angstrom": 1.626}, "Y": {"anions_around": 6.656, "median_bond_angstrom": 2.312}}, "largest_force_left_ev_angstrom": 0.03, "structure_from_learned_potential": {"lattice_angstrom": [[11.357, 0.0, 0.0], [0.0, 11.357, 0.0], [0.0, 0.0, 11.357]], "sites_fractional": [["O", 0.9203, 0.7454, 0.6844], ["Y", 0.6312, 0.4076, 0.251], ["Y", 0.2867, 0.326, 0.7785], ["O", 0.9891, 0.0323, 0.73], ["Si", 0.4003, 0.7405, 0.4101], ["O", 0.5222, 0.5973, 0.6289], ["O", 0.6423, 0.0731, 0.5581], ["Si", 0.8501, 0.4697, 0.099], ["O", 0.5597, 0.7487, 0.0178], ["O", 0.4265, 0.3235, 0.3848], ["Y", 0.3084, 0.4639, 0.2993], ["O", 0.9464, 0.2987, 0.6221], ["O", 0.0715, 0.0959, 0.9329], ["O", 0.6522, 0.8678, 0.1887], ["Y", 0.7969, 0.9196, 0.7359], ["Y", 0.9626, 0.6927, 0.8908], ["O", 0.0922, 0.6101, 0.5003], ["O", 0.1488, 0.5565, 0.228], ["Y", 0.0867, 0.789, 0.5731], ["O", 0.9801, 0.4182, 0.1228], ["O", 0.7522, 0.3652, 0.1017], ["Y", 0.719, 0.193, 0.9997], ["O", 0.5697, 0.2341, 0.153], ["Y", 0.5898, 0.1808, 0.7295], ["O", 0.7226, 0.071, 0.8254], ["O", 0.3399, 0.8045, 0.2964], ["O", 0.1409, 0.1439, 0.3871], ["O", 0.6417, 0.8329, 0.6549], ["O", 0.9157, 0.9179, 0.5114], ["O", 0.8428, 0.5533, 0.9807], ["Y", 0.5982, 0.7077, 0.8074], ["Y", 0.2467, 0.7855, 0.8922], ["Y", 0.4886, 0.154, 0.3063], ["O", 0.0485, 0.8759, 0.8963], ["O", 0.6673, 0.0435, 0.3319], ["O", 0.7807, 0.046, 0.1126], ["O", 0.3904, 0.0566, 0.4475], ["Y", 0.4454, 0.8678, 0.1246], ["O", 0.2772, 0.4566, 0.6396], ["Y", 0.3307, 0.6363, 0.6515], ["Y", 0.6702, 0.6683, 0.5125], ["O", 0.1198, 0.356, 0.8702], ["O", 0.1757, 0.7259, 0.7281], ["O", 0.5356, 0.7872, 0.4268], ["O", 0.1643, 0.2269, 0.6514], ["Y", 0.441, 0.5932, 0.0038], ["Si", 0.908, 0.8497, 0.3868], ["O", 0.0394, 0.1453, 0.1575], ["Y", 0.5117, 0.419, 0.5507], ["Y", 0.0651, 0.293, 0.2736], ["Si", 0.0835, 0.9971, 0.8313], ["O", 0.6686, 0.3485, 0.6571], ["Y", 0.1403, 0.7363, 0.1615], ["Y", 0.9618, 0.5886, 0.3545], ["O", 0.3347, 0.1657, 0.9094], ["Y", 0.726, 0.4374, 0.8314], ["O", 0.1525, 0.9592, 0.5256], ["O", 0.2439, 0.3102, 0.1467], ["Y", 0.2895, 0.2243, 0.5052], ["Y", 0.8051, 0.359, 0.5079], ["O", 0.0384, 0.7966, 0.3494], ["O", 0.3864, 0.5988, 0.4154], ["O", 0.9601, 0.5292, 0.7517], ["O", 0.5963, 0.5429, 0.9084], ["Y", 0.149, 0.4558, 0.0256], ["Y", 0.4383, 0.3064, 0.0344], ["O", 0.4294, 0.2656, 0.647], ["O", 0.9398, 0.7768, 0.0913], ["Si", 0.8782, 0.6079, 0.6679], ["O", 0.9465, 0.4, 0.3825], ["O", 0.1888, 0.3706, 0.4163], ["Y", 0.4921, 0.9334, 0.5682], ["Si", 0.3519, 0.035, 0.8483], ["Y", 0.7456, 0.7252, 0.0752], ["Si", 0.7112, 0.1268, 0.4448], ["Y", 0.9898, 0.2446, 0.801], ["Y", 0.0899, 0.4337, 0.5732], ["O", 0.3191, 0.7325, 0.0723], ["O", 0.6503, 0.491, 0.4287], ["O", 0.3379, 0.7963, 0.5296], ["O", 0.4003, 0.6941, 0.8257], ["Y", 0.9731, 0.9757, 0.0901], ["O", 0.7423, 0.6029, 0.714], ["O", 0.4478, 0.0255, 0.7442], ["Y", 0.0224, 0.0996, 0.5394], ["O", 0.6554, 0.2536, 0.4037], ["O", 0.5765, 0.2787, 0.8986], ["O", 0.8363, 0.2927, 0.8911], ["O", 0.3703, 0.0524, 0.194], ["Si", 0.7368, 0.9729, 0.2262], ["O", 0.3684, 0.9442, 0.9567], ["O", 0.8627, 0.5563, 0.5358], ["O", 0.8669, 0.9389, 0.2797], ["O", 0.7964, 0.5578, 0.2031], ["Y", 0.2136, 0.1164, 0.0865], ["O", 0.1255, 0.6448, 0.9802], ["O", 0.8474, 0.1526, 0.4597], ["Y", 0.2304, 0.9707, 0.3542], ["O", 0.1528, 0.9348, 0.1549], ["O", 0.2233, 0.9856, 0.7935], ["O", 0.7778, 0.7919, 0.8867], ["O", 0.3357, 0.4396, 0.9388], ["O", 0.8202, 0.7381, 0.3918], ["O", 0.4693, 0.4685, 0.1601]]}, "structure_after_r2scan": {"lattice_angstrom": [[11.289, 0.144, 0.115], [0.144, 11.508, -0.176], [0.115, -0.176, 11.25]], "sites_fractional": [["O", 0.9159, 0.7458, 0.678], ["Y", 0.631, 0.4164, 0.2446], ["Y", 0.2955, 0.3239, 0.7819], ["O", 0.9919, 0.0323, 0.7266], ["Si", 0.4016, 0.7424, 0.4113], ["O", 0.5234, 0.591, 0.6272], ["O", 0.658, 0.0585, 0.5705], ["Si", 0.85, 0.4757, 0.0914], ["O", 0.5602, 0.7417, 0.021], ["O", 0.4206, 0.3263, 0.386], ["Y", 0.2999, 0.466, 0.3069], ["O", 0.9549, 0.304, 0.6174], ["O", 0.0734, 0.1003, 0.9315], ["O", 0.6498, 0.8796, 0.1816], ["Y", 0.791, 0.9174, 0.7307], ["Y", 0.9668, 0.6982, 0.8861], ["O", 0.0934, 0.6076, 0.5019], ["O", 0.1439, 0.5575, 0.2259], ["Y", 0.0866, 0.7883, 0.5698], ["O", 0.9781, 0.4167, 0.1138], ["O", 0.7472, 0.3791, 0.0848], ["Y", 0.7213, 0.1943, 0.9986], ["O", 0.5758, 0.242, 0.1608], ["Y", 0.5938, 0.1796, 0.7334], ["O", 0.7192, 0.0662, 0.8332], ["O", 0.344, 0.8088, 0.2993], ["O", 0.1445, 0.1471, 0.3886], ["O", 0.6378, 0.8252, 0.6561], ["O", 0.9108, 0.9175, 0.5118], ["O", 0.8478, 0.5578, 0.9739], ["Y", 0.5981, 0.7059, 0.8111], ["Y", 0.246, 0.7877, 0.8949], ["Y", 0.4929, 0.158, 0.3103], ["O", 0.0468, 0.8825, 0.8962], ["O", 0.6674, 0.046, 0.3379], ["O", 0.7844, 0.0533, 0.1183], ["O", 0.3949, 0.0596, 0.4498], ["Y", 0.4447, 0.8686, 0.1233], ["O", 0.2884, 0.4525, 0.6391], ["Y", 0.3337, 0.6353, 0.6489], ["Y", 0.6672, 0.6608, 0.5129], ["O", 0.1196, 0.3698, 0.8591], ["O", 0.1714, 0.7261, 0.7287], ["O", 0.5393, 0.7803, 0.4233], ["O", 0.1702, 0.2224, 0.6597], ["Y", 0.4376, 0.5904, 0.0054], ["Si", 0.9022, 0.8444, 0.3872], ["O", 0.0389, 0.1427, 0.1604], ["Y", 0.5163, 0.4085, 0.5533], ["Y", 0.0612, 0.2923, 0.2735], ["Si", 0.084, 0.9987, 0.8291], ["O", 0.6713, 0.3459, 0.6631], ["Y", 0.1351, 0.7377, 0.1633], ["Y", 0.9604, 0.5821, 0.3535], ["O", 0.3308, 0.1638, 0.9107], ["Y", 0.7298, 0.4364, 0.8327], ["O", 0.149, 0.9539, 0.5139], ["O", 0.2401, 0.3084, 0.147], ["Y", 0.2867, 0.2297, 0.5059], ["Y", 0.8075, 0.3561, 0.5063], ["O", 0.0321, 0.7857, 0.3473], ["O", 0.3799, 0.6042, 0.4145], ["O", 0.9693, 0.5374, 0.744], ["O", 0.59, 0.5393, 0.9014], ["Y", 0.1473, 0.4603, 0.0255], ["Y", 0.4334, 0.3048, 0.045], ["O", 0.4341, 0.2589, 0.6469], ["O", 0.9421, 0.781, 0.087], ["Si", 0.8788, 0.6095, 0.6644], ["O", 0.9198, 0.3966, 0.3567], ["O", 0.1758, 0.3742, 0.4204], ["Y", 0.4961, 0.9325, 0.5673], ["Si", 0.3517, 0.0335, 0.8479], ["Y", 0.7489, 0.7299, 0.0759], ["Si", 0.7119, 0.1232, 0.4562], ["Y", 0.9999, 0.2457, 0.7975], ["Y", 0.0948, 0.4438, 0.5944], ["O", 0.3175, 0.7363, 0.073], ["O", 0.6512, 0.4836, 0.4276], ["O", 0.3433, 0.7987, 0.5371], ["O", 0.3986, 0.6921, 0.8263], ["Y", 0.9751, 0.9772, 0.0887], ["O", 0.7447, 0.5989, 0.7161], ["O", 0.4519, 0.0248, 0.7448], ["Y", 0.0224, 0.0966, 0.536], ["O", 0.6426, 0.246, 0.4319], ["O", 0.5711, 0.2733, 0.9051], ["O", 0.8359, 0.2851, 0.8805], ["O", 0.3731, 0.0582, 0.1948], ["Si", 0.7372, 0.9772, 0.2262], ["O", 0.3669, 0.9456, 0.957], ["O", 0.8645, 0.5516, 0.5326], ["O", 0.8638, 0.9316, 0.2791], ["O", 0.7966, 0.566, 0.1982], ["Y", 0.2152, 0.1145, 0.0867], ["O", 0.1277, 0.6464, 0.9788], ["O", 0.8486, 0.1535, 0.4581], ["Y", 0.2388, 0.9774, 0.3501], ["O", 0.1554, 0.9343, 0.155], ["O", 0.2256, 0.9823, 0.7909], ["O", 0.7769, 0.792, 0.8864], ["O", 0.3358, 0.4354, 0.9451], ["O", 0.8157, 0.7355, 0.3941], ["O", 0.4635, 0.4703, 0.163]]}, "run_times": ["r²SCAN and HSE06 on the channel's crystal in our DFT code (8 atoms): 8 s on 16 vCPUs (Intel Xeon).", "melt, quench and vibrations of the glass with PET-MAD, 6 runs (104 atoms): 2,905 to 3,006 s each on 4 vCPUs (AMD EPYC).", "r²SCAN relaxation of the glass in our DFT code, 6 runs (104 atoms): 149 to 583 s each on 16 vCPUs (AMD EPYC, Intel Xeon).", "levels of the glass in our DFT code, once with HSE06 and twice with dielectric-dependent PBE0, 6 runs (104 atoms): 224 to 432 s each on 16 vCPUs (AMD EPYC, Intel Xeon).", "melt and quench of the insulator on the channel with PET-MAD, 10 runs (271 atoms): 618 to 1,566 s each on 16 vCPUs (AMD EPYC, Intel Xeon).", "r²SCAN relaxation of the stack in our DFT code, 10 runs (367 atoms): 210 to 615 s each on 16 vCPUs (AMD EPYC, Intel Xeon)."]}